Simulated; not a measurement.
{"formula": "CaWO4", "space_group": "I4_1/amd", "property": "spin–orbit splittings at the band edges", "method": {"name": "r²SCAN with spin–orbit coupling", "program": "dft", "known_error": "In our tests on 11 semiconductors with no atom heavier than tellurium, r²SCAN's split-off energies were typically 5% under the measured ones (in Carrier and Wei, arXiv:cond-mat/0403409), while its gaps are usually too narrow, and its spin splittings have had only one test against measurement (Sakano et al., arXiv:1205.3005)."}, "notes": ["The bands, and so the gap, were made self-consistent with spin–orbit coupling, with no atom moved.", "The crystal has an inversion, which with time reversal keeps every level twofold, so no band's spins are split.", "The remaining notes are on the crystal's structure and ground state.", "In a wide-gap oxide of Ti, V, Nb, Ta, Mo or W, the gap in r²SCAN is typically 0 to 15% below the measured edge of absorption, by our tests."], "caution": "The crystal's structure or ground state is in some doubt; see the notes after the results.", "values": {"r²SCAN_gap_without_the_coupling_eV": 4.92, "r²SCAN_gap_with_the_coupling_eV": 4.91, "valence_top_at": "Γ", "conduction_bottom_at": "Γ", "valence_spin_splitting_meV": 0, "valence_spin_splitting_coefficient_α_eV_Å": 0, "conduction_spin_splitting_meV": 0, "conduction_spin_splitting_coefficient_α_eV_Å": 0}, "structure": {"origin_choice": 2, "cell": {"a": 7.367, "c": 6.648}, "sites": [["Ca", "4a", 0, 0.75, 0.125], ["W", "4b", 0, 0.25, 0.375], ["O", "16h", 0, 0.06, 0.2103]], "relaxed_in": "r²SCAN", "starting_structure": "a guess, made by putting other elements into a known structure and scaling its cell"}, "ground_state": {"method": "r²SCAN", "program": "dft", "energy_above_hull_meV_per_atom": 55, "magnetic_order": "none"}, "notes_on_the_results": {"notes": ["Without the coupling, neither edge is a threefold level that lies clear of the other bands, so no split-off energy is given.", "The remaining notes are on the crystal's structure and ground state.", "The crystal lies 55 meV per atom above another structure of this formula, a measured one (COD 9009627) in space group I4_1/a."]}, "run_times": {"this_property": ["r²SCAN+SOC single point with band energies (12 atoms, 45 k-points, with a search for the band edges over many further k-points): 11 s on 16 vCPUs (AMD EPYC)."]}}